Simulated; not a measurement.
{"formula": "Sb3SI4Cl3", "space_group": "P3m1", "property": "relaxed structure and formation energy", "method": {"name": "r²SCAN+rVV10", "program": "our DFT code", "known_error": "On layered crystals in our tests, it missed measured formation enthalpies by 0.08 eV per atom and volumes by 1.9% on average. Its competing phases and elements may have used any of our builds. Put on one zero, their energies agreed within 0.13 meV per atom in nine of ten, but about one magnetic run in fifty ended in another state."}, "notes": ["A learned potential took the relaxation's first steps, and DFT finished it. No distortion of lower symmetry was looked for, except any that an order of spins or orbitals brings, so the crystal may be unstable against one.", "The values with spin–orbit coupling rest on a further run, with no atom moved. All the others leave it out. In our tests on six compounds, our DFT code and VASP differed by 0.01 eV per atom on average in the coupling's effect on the formation energy.", "The hull is built from a list of measured and predicted phases of these elements, in the same method. Most of those were relaxed by a learned potential and then loosely by DFT, which in a few left the potential's cell as it was.", "A label such as I1 counts that element's sites, in the structure's order.", "Our list of phases has no other structure of this formula, so none was compared.", "The gap of a halide in r²SCAN+rVV10 is typically 25 to 35% too narrow, by our tests.", "With spin–orbit coupling a gap in r²SCAN+rVV10 is usually too narrow, so it needn't be nearer the real one than the gap without."], "structure": {"cell": {"a": 8.215, "c": 6.685}, "sites": [["Sb", "3d", 0.1564, 0.8436, 0], ["S", "1a", 0, 0, 0.2116], ["I", "1b", "1/3", "2/3", 0.71], ["I", "3d", 0.5077, 0.4923, 0.2565], ["Cl", "3d", 0.8484, 0.1516, 0.7668]], "relaxed_in": "r²SCAN+rVV10", "before_relaxation": {"source": "a calculated one from the Open Quantum Materials Database", "space_group": "P3m1", "cell": {"a": 8.308, "c": 7.076}, "sites": [["Sb", "3d", 0.1565, 0.8435, 0], ["S", "1a", 0, 0, 0.2008], ["I", "1b", "1/3", "2/3", 0.7205], ["I", "3d", 0.5049, 0.4951, 0.2461], ["Cl", "3d", 0.8488, 0.1512, 0.7808]]}}, "values": {"formation_energy_eV_per_atom": -0.568, "energy_above_hull_meV_per_atom": 68, "cohesive_energy_eV_per_atom": 2.5, "band_gap_eV": 1.86, "gap_is_direct": false, "least_direct_gap_eV": 2.17, "density_g_per_cm3": 4.3, "volume_Å3_per_atom": 35.52, "magnetic_order": "none", "formation_energy_with_spin_orbit_eV_per_atom": -0.555, "band_gap_with_spin_orbit_eV": 1.55, "least_direct_gap_with_spin_orbit_eV": 1.81, "dimensions_of_bonding": 2, "is_polar": true, "nearest_neighbours_Å": {"Sb–S": 2.64, "Sb–Cl": 2.69, "Sb–I": 3.03}, "neighbours": {"Sb": "1 S at 2.64 Å, 2 Cl at 2.69 Å and 3 I (2 at 3.03 and 1 at 3.18 Å) [SbSCl₂I₃ octahedron]", "S": "3 Sb at 2.64 Å", "I1": "3 Sb at 3.18 Å", "I2": "2 Sb at 3.03 Å (92° apart)", "Cl": "2 Sb at 2.69 Å (92° apart)"}, "shortest_distances_of_other_pairs_Å": {"Sb–Sb": 3.86}, "lowest_mixture_of_other_formulas": [{"formula": "SbCl3", "space_group": "Pnma", "share_of_atoms": 0.364, "formation_energy_eV_per_atom": -1.099, "structure_is_from": "the Materials Project"}, {"formula": "SbI3", "space_group": "R-3", "share_of_atoms": 0.364, "formation_energy_eV_per_atom": -0.367, "structure_is_from": "the Materials Project"}, {"formula": "SbSI", "space_group": "Pnma", "share_of_atoms": 0.273, "formation_energy_eV_per_atom": -0.379, "structure_is_from": "the Materials Project"}], "energy_above_that_mixture_meV_per_atom": 68}, "notes_on_the_results": {"notes": ["Through its 1 S, 3 I and 2 Cl, Sb shares edges with 4 Sb.", "The strongest bonds, judged by their lengths, form layers, and the shortest contact between those is I–I at 3.92 Å.", "The formation energy is relative to rhombohedral Sb, orthorhombic S₈, solid I₂ and Cl₂ molecules.", "No moments survive from a start with parallel spins.", "The band gap is indirect, from H to Γ. The least direct gap lies at Γ."]}, "run_times": {"relaxation_and_ground_state": ["The learned potential PET-MAD, first guess at the structure, which DFT may not use (11 atoms): 12 s on 4 vCPUs (AMD EPYC).", "Our DFT code, r²SCAN+rVV10 single point, 2 runs (11 atoms): 11 s (18 k-points) and 30 s (36 k-points, spin-polarised) on 4 vCPUs (Intel Xeon).", "Our DFT code, r²SCAN+rVV10 relaxation (11 atoms, 36 k-points, 9 steps): 84 s on 4 vCPUs (Intel Xeon).", "Our DFT code, r²SCAN+rVV10 relaxation (11 atoms, 150 k-points, 2 steps): 14 s on 16 vCPUs (Intel Xeon).", "Our DFT code, r²SCAN+rVV10 single point with band energies (11 atoms, 36 k-points, bands at 50 k-points): 17 s on 16 vCPUs (Intel Xeon).", "Our DFT code, r²SCAN+rVV10 single point with band energies (11 atoms, 36 k-points, bands at 16 k-points): 23 s on 4 vCPUs (Intel Xeon).", "Our DFT code, r²SCAN+rVV10+SOC single point with band energies, 2 runs (11 atoms, 18 k-points): 19 s (bands at 11 k-points) and 22 s (with a search for the band edges over many further k-points) on 16 vCPUs (Intel Xeon).", "Together these used 30 vCPU-minutes."]}}